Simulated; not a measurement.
{"formula": "InTiVBr6", "space_group": "C2", "property": "Bader charges", "method": {"name": "r²SCAN+U+rVV10 (U = 1.4 eV on Ti and 1 eV on V), with Bader's analysis of the density", "program": "our DFT code", "known_error": "In our tests on over 100 crystals, our DFT code's and VASP's mean charges of an element differed by 0.01 e in the median, and by about 0.3 e at most, in perchlorates, where our DFT code's match a calculation with all the electrons."}, "notes": ["A Bader charge is not an oxidation state: in a salt it's usually smaller, and in an alloy it also counts how the atoms share the space.", "Our own script averages the atoms' charges, and gives any maximum of the density on a bond between two like atoms of a non-metal or metalloid to those atoms.", "The remaining notes are on the crystal's structure and ground state.", "The crystal's structure is within 0.1 Å of space group P312.", "In our tests on five chlorides and bromides, the gap in r²SCAN with a U was up to 1.5 eV too narrow.", "r²SCAN+U+rVV10 can choose the wrong magnetic order, or give one to a crystal that really has none.", "With a U, an order of the d orbitals can distort a crystal far more than it really does."], "caution": "The crystal's structure or ground state is in some doubt; see the notes after the results.", "values": {"mean_charges_e": {"In": 0.79, "Ti": 1.79, "V": 1.36, "Br": -0.66}, "mean_basin_volumes_Å3": {"In": 30.4, "Ti": 10.5, "V": 12.2, "Br": 36.7}}, "structure": {"cell": {"a": 6.797, "b": 11.768, "c": 6.937, "beta": 90.1}, "sites": [["In", "2a", 0, 0, 0], ["Ti", "2b", 0, 0.3348, 0.5], ["V", "2b", 0, 0.67, 0.5], ["Br", "4c", 0.1298, 0.5002, 0.715], ["Br", "4c", 0.1816, 0.1887, 0.7151], ["Br", "4c", 0.189, 0.8164, 0.7196]], "relaxed_in": "r²SCAN+U+rVV10 (U = 1.4 eV on Ti and 1 eV on V)", "starting_structure": "a calculated one from the Alexandria database"}, "ground_state": {"method": "r²SCAN+U+rVV10", "program": "our DFT code", "energy_above_hull_meV_per_atom": 40, "magnetic_order": "ferromagnetic", "kind_of_order_is_decided_in_this_method": false}, "notes_on_the_results": {"notes": ["The remaining notes are on the crystal's structure and ground state.", "The crystal's relaxation began in space group P312 with 9 atoms in the primitive cell, and didn't keep that symmetry.", "The magnetic order is undecided, since the lowest states are too close to rank with confidence.", "The gap depends on the order: in r²SCAN+U+rVV10 and on the same k-points, another state, with opposed spins and no net moment, has a gap that is 0.19 eV wider."]}, "run_times": {"this_property": ["Our DFT code, r²SCAN+U+rVV10 single point with Bader charges (9 atoms, 192 k-points, spin-polarised): 86 s on 16 vCPUs (Intel Xeon)."]}}